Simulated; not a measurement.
{"formula": "Na2Ba6Nb2O9(PO4)2", "space_group": "P-3m1", "property": "lattice thermal conductivity", "of": {"temperature_K": 300}, "method": {"name": "harmonic phonons by finite displacements in r²SCAN", "program": "Our DFT code for the forces and phonopy 4.13 for the interpolation, with our own scripts for the force constants and sums", "known_error": "In our tests of r²SCAN, 11 of 136 crystals with a measured structure had an imaginary mode, and in 7 crystals whose lowest mode was at 20i to 73i cm⁻¹, VASP's lay within 9 cm⁻¹ of it."}, "notes": ["The remaining notes are on the crystal's structure and ground state.", "In a wide-gap oxide of Ti, V, Nb, Ta, Mo or W, the gap in r²SCAN is typically 0 to 15% below the measured edge of absorption, by our tests."], "caution": "Some of these results are doubtful; see the notes after them.", "values": {"conductivity_W_per_m_K": null}, "structure": {"cell": {"a": 5.821, "c": 14.571}, "sites": [["Na", "2c", 0, 0, 0.2537], ["Ba", "1a", 0, 0, 0], ["Ba", "1b", 0, 0, 0.5], ["Ba", "2d", "1/3", "2/3", 0.157], ["Ba", "2d", "1/3", "2/3", 0.681], ["Nb", "2d", "1/3", "2/3", 0.9122], ["P", "2d", "1/3", "2/3", 0.3951], ["O", "2d", "1/3", "2/3", 0.4999], ["O", "3e", 0.5, 0, 0], ["O", "6i", 0.1767, 0.8233, 0.8395], ["O", "6i", 0.1891, 0.8109, 0.3568]], "relaxed_in": "r²SCAN", "starting_structure": "a measured one from the Crystallography Open Database"}, "ground_state": {"method": "r²SCAN", "program": "our DFT code", "energy_above_hull_meV_per_atom": 0, "magnetic_order": "none"}, "notes_on_the_results": {"notes": ["No conductivity was calculated, since the Boltzmann equation needs every phonon to be real.", "There are imaginary modes at 2 of the 4 wavevectors that were calculated. The lowest calculated mode is 20i cm⁻¹ at Γ. It has 64% of its kinetic energy on Ba and 34% on O, and moves the atoms mostly perpendicular to c. O moves furthest. So the crystal would probably distort at 0 K, unless zero-point motion prevents it. Heat can make such a structure stable, which harmonic phonons can't show."]}, "run_times": {"this_property": ["Our DFT code, r²SCAN single point (29 atoms, 32 k-points): 22 s on 4 vCPUs (AMD EPYC).", "Our DFT code, r²SCAN single point, 96 runs: from 12 s (29 atoms, 32 k-points) to 34 s (58 atoms, 16 k-points) on 16 vCPUs (AMD EPYC), summing to 32 min.", "Our DFT code, r²SCAN DFPT permittivity and Born charges with their ground state (29 atoms, 36 k-points, further k-points of its own for the field's response): 27 s on 16 vCPUs (AMD EPYC).", "phonopy, phonon spectrum and thermal properties from given force constants (29 atoms): 23 s on 4 vCPUs (Intel Xeon).", "phonopy, phonon density of states from given force constants (29 atoms): 7 s on 4 vCPUs (Intel Xeon).", "Together these used 8.7 vCPU-hours."]}}